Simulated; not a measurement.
{"formula": "CaS", "space_group": "Fm-3m", "property": "the electronic and static permittivities, Born charges and optical vibrations at Γ", "method": {"name": "the dielectric response, starting from the crystal as relaxed in LDA", "program": "our DFT code", "run_in": "LDA", "as_run": ["Our DFT code calculated the response to a field and the vibrations at Γ by perturbation theory in LDA, for the relaxed crystal."], "by_quantity": ["birefringence: LDA, of the electrons alone, at long wavelengths; in size", "refractive index: LDA, of the electrons alone, at long wavelengths"], "in_general": "Perturbation theory gives the electronic permittivity and, except in most magnets, the Born charges. Where it can't take the ground state's functional, another stands in. Harmonic vibrations give the ions' part. Against measurements, r²SCAN's electronic permittivity was typically 5% off (HSE06's 2%), at worst 31% high or 66% low, and the top frequency 3%. Across 120 crystals, r²SCAN's static permittivity was typically 4% off below 20, and 21% above. Our DFT code gives the electrons' response and force constants. A repeat uses VASP. Our own scripts take slopes where runs give only forces or Berry phases, impose symmetry and sum rules, find the modes, and apply Gonze and Lee's formulas."}, "notes": ["Our DFT code calculated the response to a field and the vibrations at Γ by perturbation theory in LDA, for the relaxed crystal."], "values": {"electronic_permittivity": 5.4, "static_permittivity": 11.4, "refractive_index": 2.323, "birefringence": 0, "lowest_optical_vibration_at_Γ_in_cm⁻¹": 242, "highest_vibration_at_Γ_without_the_longitudinal_shift_in_cm⁻¹": 242, "highest_vibration_at_Γ_with_the_longitudinal_shift_in_cm⁻¹": 353}, "structure": {"cell": {"a": 5.564}, "sites": [["Ca", "4a", 0, 0, 0], ["S", "4b", 0.5, 0.5, 0.5]], "relaxed_in": "LDA", "starting_structure": "a measured one from the Crystallography Open Database"}, "notes_on_the_results": {"notes": ["Electronic permittivity ε∞, with the ions held: 5.40. Well below the gap and above the vibrations, the mean gives a refractive index of 2.323.", "Born charges in e, as means over directions: Ca +2.35, S −2.35.", "Static permittivity, with the ions free and the cell held: 11.4. The ions' part comes from the vibration at 242 cm⁻¹, whose kinetic energy is 56% S and 44% Ca.", "Optical vibrations at Γ, without the longitudinal shift, in cm⁻¹: 242* (×3). Those marked * are infrared-active. With the field that a long polar wave brings, the highest frequency in any direction is 353 cm⁻¹."]}, "run_times": {"this_calculation": ["Our DFT code, LDA DFPT Γ-point phonons, permittivity and Born charges with their ground state (2 atoms, 7×7×7 k-mesh, 8×8×8 k-mesh for the field's response in a reduced basis): 10 s on 4 vCPUs (Intel Xeon)."]}}